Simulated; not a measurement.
{"formula": "Na3MnSc2Se6", "space_group": "C2/m", "property": "band gap", "method": {"name": "HSE06, without phonons or spin–orbit coupling", "program": "dft", "known_error": "In our tests on 44 magnetic insulators of 3d metals, HSE06 missed the measured gap, mostly an edge of absorption, by 0.7 eV on average, and was usually too wide."}, "notes": ["The least direct gap is taken within one spin.", "HSE06's band edges were sought on its k-mesh, at points where the ground state's bands lie at or near their edges, and where its own levels pointed to a narrower gap. So a place that symmetry doesn't fix is usually taken from those bands, and is only rough.", "HSE06 can hold up moments and open a false gap in a compound that is really a metal, as many with one d electron or a mixed valence are.", "Coordinates of k are in the reciprocal axes of the conventional cell.", "The remaining notes are on the crystal's structure and ground state.", "r²SCAN can give a metal moments that are too large, or that the real one lacks, and can choose the wrong order."], "caution": "The crystal's structure or ground state is in some doubt; see the notes after the results.", "structure": {"cell": {"a": 6.684, "b": 11.748, "c": 7.21, "beta": 107.55}, "sites": [["Na", "2a", 0, 0, 0], ["Na", "4g", 0, 0.3325, 0], ["Mn", "2d", 0, 0.5, 0.5], ["Sc", "4h", 0, 0.1689, 0.5], ["Se", "4i", 0.2525, 0, 0.7088], ["Se", "8j", 0.2395, 0.3363, 0.7201]], "relaxed_in": "r²SCAN", "starting_structure": "a calculated one from the Alexandria database"}, "values": {"band_gap_eV": 0.15, "gap_type": "indirect", "valence_top_at": "zone-boundary point k = (0, 1, 0)", "conduction_bottom_at": "near k = (0.4, 0, −0.26)", "least_direct_gap_eV": 0.27, "least_direct_gap_at": "zone-boundary point k = (0, 1, 0)"}, "ground_state": {"method": "r²SCAN", "program": "dft", "energy_above_hull_meV_per_atom": 23, "band_gap_eV": 0.0, "magnetic_order": "ferromagnetic"}, "notes_on_the_results": {"notes": ["Both edges belong to the majority spin.", "The remaining notes are on the crystal's structure and ground state.", "The ground state's bands, in r²SCAN, touch or overlap only slightly, and that functional can close a real gap."]}, "run_times": {"this_property": ["HSE06 single point with band energies, 2 runs (12 atoms, 4×4×4 k-mesh, spin-polarised): 76 s (bands at 5 k-points) and 2.0 min (bands at 9 k-points) on 16 vCPUs (Intel Xeon).", "HSE06 single point with band energies (12 atoms, 4×4×4 k-mesh, bands at 9 k-points, spin-polarised): 89 s on 32 vCPUs (Intel Xeon).", "PBEsol+U single point, 2 runs (12 atoms, 12 k-points, spin-polarised): 11 s each on 4 vCPUs (Intel Xeon).", "PBEsol+U search for the lowest filling of the orbitals (12 atoms, 12 k-points, spin-polarised, light settings): 12 s on 4 vCPUs (Intel Xeon).", "Together these used 1.7 vCPU-hours."]}}